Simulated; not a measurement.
{"series": "Wet etching of Ga(OH)₂(H₂O)–AsH₂, with 4 further water molecules", "what_changes": "the etchant", "about": "These values are gathered from the members' own records, and the series may have further members that aren't given here. A pair of members is compared in the methods that have both. The methods disagree on it if two put it in opposite orders, each by more than any stated margin, and it's otherwise too close to tell if one is within that margin. Signs are counted likewise. A percentage is null where the mean size is within the margin. Agreement between methods doesn't show that they're right.", "quantities": [{"quantity": "the free-energy barrier at 25 °C, in kJ/mol, as the largest rise from the separate reactants, their complex or an intermediate", "methods_and_checks": ["Each cluster is a free molecule, whose name gives the bond that breaks after a dash, or as atoms 1 and 2 of its SMILES, and one step's rate isn't a film's etch rate. The functionals' values are def2-TZVPD single points by PySCF 2.15.1, in SMD water unless another continuum is named, on B3LYP-D4's structures, which a learned potential proposed, and with B3LYP-D4's vibrations. Any CCSD(T) is Psi4 1.11's DLPNO, with MP2's correction to the basis limit and ωB97M-V's solvation. The separate reactants are the cluster alone, and the etchant with its waters, each at 1 mol/L but for water, which is pure. Every method's barrier is along the path whose top is the lowest found by ωB97M-V, though it may start from a minimum beside that path, and every method's highest free energy is on that same path, which needn't be the lowest by the other methods. These calculations missed their check against measurements. ωB97M-V's barriers are 13 kJ/mol (17%) off on average for molecules in water, and order 49 of 53 clearly different pairs rightly, but its differences are about as far off as the measured ones are large. Against films' etch rates it's 27 kJ/mol (30%) off for Si, Ge and their compounds, and 44 (54%) too low for metals' oxides. It orders only 24 of 35 clear pairs of films rightly, and wrongly makes nitride faster than silica in dilute HF, and Ge slower than Si in H₂O₂.", "A metal starts with at most four neighbours here, fewer than it has in many solids, and so may react far more easily than its film. Its levels include its uptake of water, which is taken to be fast, so they aren't like for like with a nonmetal's. It can take up only the case's own few waters, which it shares with any second metal, so it may still have too few.", {"for": ["OH⁻", "H₃O⁺ (hydrolysis)"], "about": "Water's own path also runs in such a bath, so a barrier above water's doesn't mean that this etchant slows the step."}, {"for": ["H₂O₂, as an oxidant"], "about": "In our oxidations by peroxides, ωB97M-V is on average 14 kJ/mol (about 12% of the barrier) above CCSD(T) at 100 highest saddles whose O–O is over 1.7 Å, by up to 49, but on average level with it at 292 shorter ones. So a barrier with a long O–O is probably too high, and its choice between two mechanisms with unlike O–O lengths is unreliable."}, {"for": ["H₂O₂, as an oxidant"], "about": "The products' complex is the lowest oxidised form that was found, which may lie further steps beyond the last saddle."}], "members": [{"member": "water", "note": "Hydrolysis.", "ωB97M-V": 81.2, "PBE0-D3(BJ)": 71.9, "r²SCAN-D4": 69.3, "LC-ωPBE-D3(BJ)": 66.6, "ωB97M-V in C-PCM": 95.8}, {"member": "OH⁻", "note": "Hydrolysis. Its record lists a doubt.", "ωB97M-V": 82.5, "PBE0-D3(BJ)": 83.1, "r²SCAN-D4": 81.5, "LC-ωPBE-D3(BJ)": 80.8, "ωB97M-V in C-PCM": 82.2}, {"member": "H₃O⁺ (hydrolysis)", "note": "Hydrolysis.", "ωB97M-V": 78.2, "PBE0-D3(BJ)": 65.8, "r²SCAN-D4": 62.3, "LC-ωPBE-D3(BJ)": 61.9, "ωB97M-V in C-PCM": 92.7}, {"member": "HF", "note": "Binding first.", "ωB97M-V": 81.5, "PBE0-D3(BJ)": 70.6, "r²SCAN-D4": 69.6, "LC-ωPBE-D3(BJ)": 64.1, "ωB97M-V in C-PCM": 91.4}, {"member": "H₃PO₄", "note": "Binding first.", "ωB97M-V": 81.5, "PBE0-D3(BJ)": 70.7, "r²SCAN-D4": 67.6, "LC-ωPBE-D3(BJ)": 64.7, "ωB97M-V in C-PCM": 106.1}, {"member": "H₂O₂, as an oxidant", "note": "Oxidation in several steps.", "ωB97M-V": 109.5, "PBE0-D3(BJ)": 90.1, "r²SCAN-D4": 57.7, "LC-ωPBE-D3(BJ)": 127.1, "ωB97M-V in C-PCM": 121.6}], "agreement": {"margin": 4.0, "all methods": {"on_each_member's_sign": {"agree": 6, "disagree": 0}, "on_each_pair's_order": {"agree": 0, "disagree": 9, "too_close_to_tell": 6}}, "PBE0-D3(BJ) against ωB97M-V": {"on_each_member's_sign": {"agree": 6, "disagree": 0}, "on_each_pair's_order": {"agree": 6, "disagree": 0, "too_close_to_tell": 9}, "mean_difference": -10.4, "mean_absolute_difference_as_percent_of_the_mean_size": 12.3, "mean_absolute_difference_in_changes_between_members_as_percent_of_their_mean_size": 68.2}, "r²SCAN-D4 against ωB97M-V": {"on_each_member's_sign": {"agree": 6, "disagree": 0}, "on_each_pair's_order": {"agree": 1, "disagree": 5, "too_close_to_tell": 9}, "mean_difference": -17.7, "mean_absolute_difference_as_percent_of_the_mean_size": 20.7, "mean_absolute_difference_in_changes_between_members_as_percent_of_their_mean_size": 167.1}, "LC-ωPBE-D3(BJ) against ωB97M-V": {"on_each_member's_sign": {"agree": 6, "disagree": 0}, "on_each_pair's_order": {"agree": 6, "disagree": 0, "too_close_to_tell": 9}, "mean_difference": -8.2, "mean_absolute_difference_as_percent_of_the_mean_size": 16.4, "mean_absolute_difference_in_changes_between_members_as_percent_of_their_mean_size": 138.4}, "ωB97M-V in C-PCM against ωB97M-V": {"on_each_member's_sign": {"agree": 6, "disagree": 0}, "on_each_pair's_order": {"agree": 5, "disagree": 1, "too_close_to_tell": 9}, "mean_difference": 12.6, "mean_absolute_difference_as_percent_of_the_mean_size": 14.8, "mean_absolute_difference_in_changes_between_members_as_percent_of_their_mean_size": 87.9}}}, {"quantity": "the path's highest free energy above the separate reactants at 25 °C, in kJ/mol", "methods_and_checks": ["Each cluster is a free molecule, whose name gives the bond that breaks after a dash, or as atoms 1 and 2 of its SMILES, and one step's rate isn't a film's etch rate. The functionals' values are def2-TZVPD single points by PySCF 2.15.1, in SMD water unless another continuum is named, on B3LYP-D4's structures, which a learned potential proposed, and with B3LYP-D4's vibrations. Any CCSD(T) is Psi4 1.11's DLPNO, with MP2's correction to the basis limit and ωB97M-V's solvation. The separate reactants are the cluster alone, and the etchant with its waters, each at 1 mol/L but for water, which is pure. Every method's barrier is along the path whose top is the lowest found by ωB97M-V, though it may start from a minimum beside that path, and every method's highest free energy is on that same path, which needn't be the lowest by the other methods. These calculations missed their check against measurements. ωB97M-V's barriers are 13 kJ/mol (17%) off on average for molecules in water, and order 49 of 53 clearly different pairs rightly, but its differences are about as far off as the measured ones are large. Against films' etch rates it's 27 kJ/mol (30%) off for Si, Ge and their compounds, and 44 (54%) too low for metals' oxides. It orders only 24 of 35 clear pairs of films rightly, and wrongly makes nitride faster than silica in dilute HF, and Ge slower than Si in H₂O₂.", "A metal starts with at most four neighbours here, fewer than it has in many solids, and so may react far more easily than its film. Its levels include its uptake of water, which is taken to be fast, so they aren't like for like with a nonmetal's. It can take up only the case's own few waters, which it shares with any second metal, so it may still have too few.", {"for": ["OH⁻", "H₃O⁺ (hydrolysis)"], "about": "Water's own path also runs in such a bath, so a barrier above water's doesn't mean that this etchant slows the step."}, {"for": ["H₂O₂, as an oxidant"], "about": "In our oxidations by peroxides, ωB97M-V is on average 14 kJ/mol (about 12% of the barrier) above CCSD(T) at 100 highest saddles whose O–O is over 1.7 Å, by up to 49, but on average level with it at 292 shorter ones. So a barrier with a long O–O is probably too high, and its choice between two mechanisms with unlike O–O lengths is unreliable."}, {"for": ["H₂O₂, as an oxidant"], "about": "The products' complex is the lowest oxidised form that was found, which may lie further steps beyond the last saddle."}], "members": [{"member": "water", "ωB97M-V": 76.4, "PBE0-D3(BJ)": 56.9, "r²SCAN-D4": 51.0, "LC-ωPBE-D3(BJ)": 59.6, "ωB97M-V in C-PCM": 80.6}, {"member": "OH⁻", "ωB97M-V": 38.4, "PBE0-D3(BJ)": 33.4, "r²SCAN-D4": 29.6, "LC-ωPBE-D3(BJ)": 40.4, "ωB97M-V in C-PCM": 13.2}, {"member": "H₃O⁺ (hydrolysis)", "ωB97M-V": 50.5, "PBE0-D3(BJ)": 31.6, "r²SCAN-D4": 30.7, "LC-ωPBE-D3(BJ)": 34.5, "ωB97M-V in C-PCM": 54.1}, {"member": "HF", "ωB97M-V": 50.5, "PBE0-D3(BJ)": 35.4, "r²SCAN-D4": 30.9, "LC-ωPBE-D3(BJ)": 35.9, "ωB97M-V in C-PCM": 53.4}, {"member": "H₃PO₄", "ωB97M-V": 47.0, "PBE0-D3(BJ)": 25.6, "r²SCAN-D4": 22.9, "LC-ωPBE-D3(BJ)": 28.1, "ωB97M-V in C-PCM": 61.6}, {"member": "H₂O₂, as an oxidant", "ωB97M-V": 105.8, "PBE0-D3(BJ)": 75.8, "r²SCAN-D4": 41.6, "LC-ωPBE-D3(BJ)": 121.0, "ωB97M-V in C-PCM": 109.9}], "agreement": {"margin": 4.0, "all methods": {"on_each_member's_sign": {"agree": 6, "disagree": 0}, "on_each_pair's_order": {"agree": 8, "disagree": 6, "too_close_to_tell": 1}}, "PBE0-D3(BJ) against ωB97M-V": {"on_each_member's_sign": {"agree": 6, "disagree": 0}, "on_each_pair's_order": {"agree": 9, "disagree": 1, "too_close_to_tell": 5}, "mean_difference": -18.3, "mean_absolute_difference_as_percent_of_the_mean_size": 29.8, "mean_absolute_difference_in_changes_between_members_as_percent_of_their_mean_size": 34.0}, "r²SCAN-D4 against ωB97M-V": {"on_each_member's_sign": {"agree": 6, "disagree": 0}, "on_each_pair's_order": {"agree": 8, "disagree": 2, "too_close_to_tell": 5}, "mean_difference": -27.0, "mean_absolute_difference_as_percent_of_the_mean_size": 43.9, "mean_absolute_difference_in_changes_between_members_as_percent_of_their_mean_size": 70.2}, "LC-ωPBE-D3(BJ) against ωB97M-V": {"on_each_member's_sign": {"agree": 6, "disagree": 0}, "on_each_pair's_order": {"agree": 9, "disagree": 3, "too_close_to_tell": 3}, "mean_difference": -8.18, "mean_absolute_difference_as_percent_of_the_mean_size": 22.7, "mean_absolute_difference_in_changes_between_members_as_percent_of_their_mean_size": 53.7}, "ωB97M-V in C-PCM against ωB97M-V": {"on_each_member's_sign": {"agree": 6, "disagree": 0}, "on_each_pair's_order": {"agree": 12, "disagree": 0, "too_close_to_tell": 3}, "mean_difference": 0.7, "mean_absolute_difference_as_percent_of_the_mean_size": 14.8, "mean_absolute_difference_in_changes_between_members_as_percent_of_their_mean_size": 47.8}}}, {"quantity": "the free energy of the whole reaction with the neutral reagent, between separate molecules with no explicit water at 25 °C, in kJ/mol", "methods_and_checks": ["Each cluster is a free molecule, whose name gives the bond that breaks after a dash, or as atoms 1 and 2 of its SMILES, and one step's rate isn't a film's etch rate. The functionals' values are def2-TZVPD single points by PySCF 2.15.1, in SMD water unless another continuum is named, on B3LYP-D4's structures, which a learned potential proposed, and with B3LYP-D4's vibrations. Any CCSD(T) is Psi4 1.11's DLPNO, with MP2's correction to the basis limit and ωB97M-V's solvation. The separate reactants are the cluster alone, and the etchant with its waters, each at 1 mol/L but for water, which is pure.", "Against eight measured equilibria, ωB97M-V's net reactions are 28 kJ/mol (109%) too favourable for the four in which HF replaces a borate's OH, and 6 (47%) off on average for the rest.", {"for": ["HF"], "about": "Against the NBS tables (Wagman et al., J. Phys. Chem. Ref. Data 11, Suppl. 2, 1982), ωB97M-V in SMD hydrates a lone HF 14 kJ/mol (43%) too weakly, and a water 4 kJ/mol (16%) too strongly, which by itself makes the side with HF too high."}], "members": [{"member": "water", "ωB97M-V": -3.9, "PBE0-D3(BJ)": 5.7, "r²SCAN-D4": -3.4, "LC-ωPBE-D3(BJ)": -3.9, "CCSD(T)": -2.5, "ωB97M-V in C-PCM": -4.3}, {"member": "HF", "ωB97M-V": -44.9, "PBE0-D3(BJ)": -34.4, "r²SCAN-D4": -46.0, "LC-ωPBE-D3(BJ)": -45.8, "CCSD(T)": -40.4, "ωB97M-V in C-PCM": -43.2}, {"member": "H₃PO₄", "ωB97M-V": -39.3, "PBE0-D3(BJ)": -33.2, "r²SCAN-D4": -40.7, "LC-ωPBE-D3(BJ)": -42.1, "CCSD(T)": -36.9, "ωB97M-V in C-PCM": -44.6}, {"member": "H₂O₂, as an oxidant", "note": "The form of [OH][Ga]([OH])(<-[OH2])[O][AsH2] that is used has OH(As)(Ga) and OH(Ga) in place of the named form's O(As)(Ga) and OH₂(Ga), since none was found that is clearly lower by ωB97M-V.", "ωB97M-V": -310.3, "PBE0-D3(BJ)": -292.1, "r²SCAN-D4": -298.9, "LC-ωPBE-D3(BJ)": -309.0, "CCSD(T)": -316.4, "ωB97M-V in C-PCM": -293.4}], "agreement": {"margin": 4.0, "all methods": {"on_each_member's_sign": {"agree": 3, "disagree": 1}, "on_each_pair's_order": {"agree": 5, "disagree": 0, "too_close_to_tell": 1}}, "PBE0-D3(BJ) against ωB97M-V": {"on_each_member's_sign": {"agree": 3, "disagree": 0, "too_close_to_tell": 1}, "on_each_pair's_order": {"agree": 5, "disagree": 0, "too_close_to_tell": 1}, "mean_difference": 11.1, "mean_absolute_difference_as_percent_of_the_mean_size": 11.1, "mean_absolute_difference_in_changes_between_members_as_percent_of_their_mean_size": 4.0}, "r²SCAN-D4 against ωB97M-V": {"on_each_member's_sign": {"agree": 3, "disagree": 0, "too_close_to_tell": 1}, "on_each_pair's_order": {"agree": 6, "disagree": 0}, "mean_difference": 2.35, "mean_absolute_difference_as_percent_of_the_mean_size": 3.6, "mean_absolute_difference_in_changes_between_members_as_percent_of_their_mean_size": 4.3}, "LC-ωPBE-D3(BJ) against ωB97M-V": {"on_each_member's_sign": {"agree": 3, "disagree": 0, "too_close_to_tell": 1}, "on_each_pair's_order": {"agree": 5, "disagree": 0, "too_close_to_tell": 1}, "mean_difference": -0.6, "mean_absolute_difference_as_percent_of_the_mean_size": 1.3, "mean_absolute_difference_in_changes_between_members_as_percent_of_their_mean_size": 1.4}, "CCSD(T) against ωB97M-V": {"on_each_member's_sign": {"agree": 3, "disagree": 0, "too_close_to_tell": 1}, "on_each_pair's_order": {"agree": 5, "disagree": 0, "too_close_to_tell": 1}, "mean_difference": 0.55, "mean_absolute_difference_as_percent_of_the_mean_size": 3.6, "mean_absolute_difference_in_changes_between_members_as_percent_of_their_mean_size": 3.5}, "ωB97M-V in C-PCM against ωB97M-V": {"on_each_member's_sign": {"agree": 3, "disagree": 0, "too_close_to_tell": 1}, "on_each_pair's_order": {"agree": 5, "disagree": 0, "too_close_to_tell": 1}, "mean_difference": 3.23, "mean_absolute_difference_as_percent_of_the_mean_size": 6.1, "mean_absolute_difference_in_changes_between_members_as_percent_of_their_mean_size": 7.4}}}]}